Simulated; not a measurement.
{"material": "amorphous Zr₀.₉Al₀.₁O₁.₉₅ on 4H-SiC", "family": "amorphous insulators on GaN and silicon carbide", "design": {"channel": "4H-SiC", "host": "Zr", "guest": "Al", "share": 0.1, "nitrogen": 0}, "what": "one periodic stack of amorphous Zr₀.₉Al₀.₁O₁.₉₅ and 4H-SiC(0001), with two interfaces", "formula": "Al4Zr31C120H24O80Si120", "method": "Quenched from the melt with the learned potential PET-MAD, and partly relaxed in r²SCAN with the channel's inner planes held. The barriers use this stack's line-up, HSE06 edges for the channel, and dielectric-dependent PBE0 edges for the vibrating glass. The channel is two mirrored halves, whose backs are capped with hydrogen and face each other across a gap.", "check_against_measurements": {"summary": "Barriers for holes were compared with 18 photoemission values from three groups, mostly of simple oxides on GaN. A change of insulator within one group's values was 0.63 eV off, against 1.03 eV for predicting no change, but among the metal oxides alone it was hardly better than predicting no change. Barriers for electrons failed the same check (1.6 eV off, no better than no change), and oxynitrides, the interface's own dipole and the other properties are unchecked.", "properties": {"barrier for holes": {"bar": "missed, with an error in a change of 0.63 eV, where 0.5 was allowed and predicting no change gives 1.03", "least_change_taken_as_resolved": "0.65 eV"}}, "failed": {"barrier for electrons": "an error in a change of 1.63 eV, against a bar of 0.50 and 1.60 for predicting no change"}}, "known_limit": "Against 12 measured cases on GaN and SiC, ten of this method's conduction edges were within about 0.8 eV, as often high as low. MgO's was about 3 eV too low, and that of an oxide of Al and Ti 1.5 eV too high. So a change in the barrier for electrons between insulators was no better than predicting none.", "caveats": ["By our own rule, a cell is partly crystallised if its cations' strongest Bragg peak is over half a perfect crystal's. Glassy ones have 0.15 to 0.4 of it, and some lie between.", "The hybrid's gaps of these glasses can miss those of real films by about 2 eV either way. Silica's is 9.9 eV against a measured 8.9 (Afanas'ev and Stesmans, 2000), and MgO's barriers on GaN are 2.3 eV for holes and 0.1 for electrons, against a measured 1.2 and 2.8 (Supardan and colleagues, 2019)."], "quench_ps": 13.8, "partly_crystallised": false, "strongest_bragg_peak_of_the_cations": 0.249, "barriers_ev": {"electrons": 0.507, "holes": 2.001}, "r2scan_gap_at_one_k_point_ev": 2.717, "largest_force_left_ev_angstrom": 0.066, "structure_from_learned_potential": {"lattice_angstrom": [[9.228, 5.328, 0.0], [-9.228, 5.328, 0.0], [0.0, 0.0, 45.65]], "sites_fractional": [["Si", 0.9946, 0.4968, 0.5983], ["Si", 0.1641, 0.836, 0.5984], ["Si", 0.9985, 0.0065, 0.5981], ["Si", 0.1717, 0.3415, 0.603], ["Si", 0.3306, 0.6709, 0.6013], ["Si", 0.3329, 0.1684, 0.6014], ["Si", 0.5009, 0.5063, 0.6027], ["Si", 0.6652, 0.839, 0.6018], ["Si", 0.5006, 0.0035, 0.5996], ["Si", 0.6644, 0.3314, 0.6011], ["Si", 0.8342, 0.6722, 0.6008], ["Si", 0.8339, 0.171, 0.6013], ["C", 0.164, 0.6675, 0.5864], ["C", 0.3329, 0.0023, 0.5863], ["C", 0.1697, 0.1738, 0.5872], ["C", 0.3356, 0.5062, 0.5878], ["C", 0.4979, 0.8353, 0.5873], ["C", 0.4997, 0.3375, 0.5882], ["C", 0.6665, 0.6713, 0.5878], ["C", 0.8296, 0.0032, 0.5866], ["C", 0.6672, 0.1687, 0.5862], ["C", 0.8289, 0.5014, 0.5869], ["C", 0.9986, 0.8368, 0.5856], ["C", 0.0023, 0.3338, 0.5868], ["Si", 0.1666, 0.6666, 0.545], ["Si", 0.3334, 0.0007, 0.5451], ["Si", 0.1678, 0.1689, 0.5456], ["Si", 0.3338, 0.501, 0.5459], ["Si", 0.4997, 0.8333, 0.5455], ["Si", 0.4999, 0.3344, 0.546], ["Si", 0.6663, 0.6673, 0.5459], ["Si", 0.8319, 0.0004, 0.5453], ["Si", 0.6669, 0.167, 0.5452], ["Si", 0.8318, 0.5, 0.5453], ["Si", 0.9994, 0.8335, 0.5447], ["Si", 0.0007, 0.3328, 0.5454], ["C", 0.1667, 0.5, 0.5315], ["C", 0.3333, 0.8333, 0.5315], ["C", 0.1667, 1.0, 0.5315], ["C", 0.3333, 0.3333, 0.5315], ["C", 0.5, 0.6667, 0.5315], ["C", 0.5, 0.1667, 0.5315], ["C", 0.6667, 0.5, 0.5315], ["C", 0.8333, 0.8333, 0.5315], ["C", 0.6667, 1.0, 0.5315], ["C", 0.8333, 0.3333, 0.5315], ["C", 0.0, 0.6667, 0.5315], ["C", 0.0, 0.1667, 0.5315], ["Si", 0.1667, 0.5, 0.49], ["Si", 0.3333, 0.8333, 0.49], ["Si", 0.1667, 1.0, 0.49], ["Si", 0.3333, 0.3333, 0.49], ["Si", 0.5, 0.6667, 0.49], ["Si", 0.5, 0.1667, 0.49], ["Si", 0.6667, 0.5, 0.49], ["Si", 0.8333, 0.8333, 0.49], ["Si", 0.6667, 1.0, 0.49], ["Si", 0.8333, 0.3333, 0.49], ["Si", 0.0, 0.6667, 0.49], ["Si", 0.0, 0.1667, 0.49], ["C", 0.1667, 0.6667, 0.4762], ["C", 0.3333, 0.0, 0.4762], ["C", 0.1667, 0.1667, 0.4762], ["C", 0.3333, 0.5, 0.4762], ["C", 0.5, 0.8333, 0.4762], ["C", 0.5, 0.3333, 0.4762], ["C", 0.6667, 0.6667, 0.4762], ["C", 0.8333, 0.0, 0.4762], ["C", 0.6667, 0.1667, 0.4762], ["C", 0.8333, 0.5, 0.4762], ["C", 0.0, 0.8333, 0.4762], ["C", 0.0, 0.3333, 0.4762], ["Si", 0.1667, 0.6667, 0.4348], ["Si", 0.3333, 0.0, 0.4348], ["Si", 0.1667, 0.1667, 0.4348], ["Si", 0.3333, 0.5, 0.4348], ["Si", 0.5, 0.8333, 0.4348], ["Si", 0.5, 0.3333, 0.4348], ["Si", 0.6667, 0.6667, 0.4348], ["Si", 0.8333, 0.0, 0.4348], ["Si", 0.6667, 0.1667, 0.4348], ["Si", 0.8333, 0.5, 0.4348], ["Si", 0.0, 0.8333, 0.4348], ["Si", 0.0, 0.3333, 0.4348], ["C", 1.0, 0.5, 0.4212], ["C", 0.1667, 0.8333, 0.4212], ["C", 0.0, 0.0, 0.4212], ["C", 0.1667, 0.3333, 0.4212], ["C", 0.3333, 0.6667, 0.4212], ["C", 0.3333, 0.1667, 0.4212], ["C", 0.5, 0.5, 0.4212], ["C", 0.6667, 0.8333, 0.4212], ["C", 0.5, 1.0, 0.4212], ["C", 0.6667, 0.3333, 0.4212], ["C", 0.8333, 0.6667, 0.4212], ["C", 0.8333, 0.1667, 0.4212], ["Si", 1.0, 0.5, 0.3797], ["Si", 0.1667, 0.8333, 0.3797], ["Si", 0.0, 0.0, 0.3797], ["Si", 0.1667, 0.3333, 0.3797], ["Si", 0.3333, 0.6667, 0.3797], ["Si", 0.3333, 0.1667, 0.3797], ["Si", 0.5, 0.5, 0.3797], ["Si", 0.6667, 0.8333, 0.3797], ["Si", 0.5, 1.0, 0.3797], ["Si", 0.6667, 0.3333, 0.3797], ["Si", 0.8333, 0.6667, 0.3797], ["Si", 0.8333, 0.1667, 0.3797], ["C", 0.1667, 0.6667, 0.3659], ["C", 0.3333, 0.0, 0.3659], ["C", 0.1667, 0.1667, 0.3659], ["C", 0.3333, 0.5, 0.3659], ["C", 0.5, 0.8333, 0.3659], ["C", 0.5, 0.3333, 0.3659], ["C", 0.6667, 0.6667, 0.3659], ["C", 0.8333, 0.0, 0.3659], ["C", 0.6667, 0.1667, 0.3659], ["C", 0.8333, 0.5, 0.3659], ["C", 0.0, 0.8333, 0.3659], ["C", 0.0, 0.3333, 0.3659], ["H", 0.1667, 0.6667, 0.3424], ["H", 0.3333, 0.0, 0.3424], ["H", 0.1667, 0.1667, 0.3424], ["H", 0.3333, 0.5, 0.3424], ["H", 0.5, 0.8333, 0.3424], ["H", 0.5, 0.3333, 0.3424], ["H", 0.6667, 0.6667, 0.3424], ["H", 0.8333, 0.0, 0.3424], ["H", 0.6667, 0.1667, 0.3424], ["H", 0.8333, 0.5, 0.3424], ["H", 0.0, 0.8333, 0.3424], ["H", 0.0, 0.3333, 0.3424], ["Si", 0.0032, 0.5019, 0.0019], ["Si", 0.1673, 0.834, 0.9987], ["Si", 0.0015, 0.0007, 0.0003], ["Si", 0.1688, 0.3327, 0.0004], ["Si", 0.3339, 0.6676, 0.9995], ["Si", 0.3317, 0.1689, 0.9995], ["Si", 0.5062, 0.5012, 0.9986], ["Si", 0.6671, 0.8308, 0.9994], ["Si", 0.5044, 0.0006, 0.9997], ["Si", 0.6686, 0.3321, 0.9996], ["Si", 0.8379, 0.668, 0.0002], ["Si", 0.834, 0.1684, 0.9995], ["C", 0.1693, 0.6691, 0.014], ["C", 0.3348, 0.0021, 0.012], ["C", 0.1682, 0.1678, 0.0144], ["C", 0.337, 0.5008, 0.0123], ["C", 0.5013, 0.8323, 0.0137], ["C", 0.501, 0.3328, 0.013], ["C", 0.6698, 0.6665, 0.0134], ["C", 0.8327, 0.0, 0.0128], ["C", 0.6687, 0.1677, 0.0138], ["C", 0.8342, 0.4994, 0.0137], ["C", 0.0023, 0.8342, 0.0139], ["C", 0.0025, 0.3338, 0.0139], ["Si", 0.1674, 0.6676, 0.0552], ["Si", 0.3333, 0.0004, 0.0545], ["Si", 0.1672, 0.1669, 0.0554], ["Si", 0.3343, 0.5003, 0.0546], ["Si", 0.5003, 0.8331, 0.055], ["Si", 0.5, 0.3331, 0.0548], ["Si", 0.6671, 0.6666, 0.0549], ["Si", 0.8328, 0.9999, 0.0547], ["Si", 0.667, 0.1668, 0.0551], ["Si", 0.8331, 0.4998, 0.0552], ["Si", 0.0005, 0.8334, 0.0551], ["Si", 0.0004, 0.3331, 0.0553], ["C", 0.1667, 0.5, 0.0688], ["C", 0.3333, 0.8333, 0.0688], ["C", 0.1667, 1.0, 0.0688], ["C", 0.3333, 0.3333, 0.0688], ["C", 0.5, 0.6667, 0.0688], ["C", 0.5, 0.1667, 0.0688], ["C", 0.6667, 0.5, 0.0688], ["C", 0.8333, 0.8333, 0.0688], ["C", 0.6667, 1.0, 0.0688], ["C", 0.8333, 0.3333, 0.0688], ["C", 0.0, 0.6667, 0.0688], ["C", 0.0, 0.1667, 0.0688], ["Si", 0.1667, 0.5, 0.1103], ["Si", 0.3333, 0.8333, 0.1103], ["Si", 0.1667, 1.0, 0.1103], ["Si", 0.3333, 0.3333, 0.1103], ["Si", 0.5, 0.6667, 0.1103], ["Si", 0.5, 0.1667, 0.1103], ["Si", 0.6667, 0.5, 0.1103], ["Si", 0.8333, 0.8333, 0.1103], ["Si", 0.6667, 1.0, 0.1103], ["Si", 0.8333, 0.3333, 0.1103], ["Si", 0.0, 0.6667, 0.1103], ["Si", 0.0, 0.1667, 0.1103], ["C", 0.1667, 0.6667, 0.1241], ["C", 0.3333, 0.0, 0.1241], ["C", 0.1667, 0.1667, 0.1241], ["C", 0.3333, 0.5, 0.1241], ["C", 0.5, 0.8333, 0.1241], ["C", 0.5, 0.3333, 0.1241], ["C", 0.6667, 0.6667, 0.1241], ["C", 0.8333, 0.0, 0.1241], ["C", 0.6667, 0.1667, 0.1241], ["C", 0.8333, 0.5, 0.1241], ["C", 0.0, 0.8333, 0.1241], ["C", 0.0, 0.3333, 0.1241], ["Si", 0.1667, 0.6667, 0.1655], ["Si", 0.3333, 0.0, 0.1655], ["Si", 0.1667, 0.1667, 0.1655], ["Si", 0.3333, 0.5, 0.1655], ["Si", 0.5, 0.8333, 0.1655], ["Si", 0.5, 0.3333, 0.1655], ["Si", 0.6667, 0.6667, 0.1655], ["Si", 0.8333, 0.0, 0.1655], ["Si", 0.6667, 0.1667, 0.1655], ["Si", 0.8333, 0.5, 0.1655], ["Si", 0.0, 0.8333, 0.1655], ["Si", 0.0, 0.3333, 0.1655], ["C", 1.0, 0.5, 0.1791], ["C", 0.1667, 0.8333, 0.1791], ["C", 0.0, 0.0, 0.1791], ["C", 0.1667, 0.3333, 0.1791], ["C", 0.3333, 0.6667, 0.1791], ["C", 0.3333, 0.1667, 0.1791], ["C", 0.5, 0.5, 0.1791], ["C", 0.6667, 0.8333, 0.1791], ["C", 0.5, 1.0, 0.1791], ["C", 0.6667, 0.3333, 0.1791], ["C", 0.8333, 0.6667, 0.1791], ["C", 0.8333, 0.1667, 0.1791], ["Si", 1.0, 0.5, 0.2206], ["Si", 0.1667, 0.8333, 0.2206], ["Si", 0.0, 0.0, 0.2206], ["Si", 0.1667, 0.3333, 0.2206], ["Si", 0.3333, 0.6667, 0.2206], ["Si", 0.3333, 0.1667, 0.2206], ["Si", 0.5, 0.5, 0.2206], ["Si", 0.6667, 0.8333, 0.2206], ["Si", 0.5, 1.0, 0.2206], ["Si", 0.6667, 0.3333, 0.2206], ["Si", 0.8333, 0.6667, 0.2206], ["Si", 0.8333, 0.1667, 0.2206], ["C", 0.1667, 0.6667, 0.2344], ["C", 0.3333, 0.0, 0.2344], ["C", 0.1667, 0.1667, 0.2344], ["C", 0.3333, 0.5, 0.2344], ["C", 0.5, 0.8333, 0.2344], ["C", 0.5, 0.3333, 0.2344], ["C", 0.6667, 0.6667, 0.2344], ["C", 0.8333, 0.0, 0.2344], ["C", 0.6667, 0.1667, 0.2344], ["C", 0.8333, 0.5, 0.2344], ["C", 0.0, 0.8333, 0.2344], ["C", 0.0, 0.3333, 0.2344], ["H", 0.1667, 0.6667, 0.2579], ["H", 0.3333, 0.0, 0.2579], ["H", 0.1667, 0.1667, 0.2579], ["H", 0.3333, 0.5, 0.2579], ["H", 0.5, 0.8333, 0.2579], ["H", 0.5, 0.3333, 0.2579], ["H", 0.6667, 0.6667, 0.2579], ["H", 0.8333, 0.0, 0.2579], ["H", 0.6667, 0.1667, 0.2579], ["H", 0.8333, 0.5, 0.2579], ["H", 0.0, 0.8333, 0.2579], ["H", 0.0, 0.3333, 0.2579], ["O", 0.5859, 0.4806, 0.9091], ["O", 0.4441, 0.8813, 0.7249], ["O", 0.6682, 0.058, 0.6878], ["O", 0.5443, 0.5019, 0.7907], ["O", 0.4677, 0.2089, 0.8974], ["Zr", 0.4517, 0.2595, 0.7889], ["O", 0.5025, 0.0101, 0.6359], ["O", 0.9802, 0.4857, 0.6338], ["O", 0.5754, 0.3155, 0.7512], ["O", 0.1655, 0.0528, 0.9107], ["O", 0.2333, 0.6179, 0.691], ["O", 0.3168, 0.6775, 0.638], ["Zr", 0.7666, 0.6222, 0.8034], ["Zr", 0.8566, 0.1519, 0.7538], ["O", 0.4969, 0.5052, 0.8554], ["Al", 0.4737, 0.1462, 0.6573], ["Zr", 0.8586, 0.8135, 0.7303], ["O", 0.3393, 0.157, 0.637], ["O", 0.0086, 0.5047, 0.9656], ["O", 0.1419, 0.6566, 0.7473], ["Zr", 0.2333, 0.2221, 0.7205], ["O", 0.1174, 0.7593, 0.8941], ["O", 0.7022, 0.6203, 0.7058], ["Zr", 0.4446, 0.924, 0.8201], ["O", 0.7723, 0.3459, 0.8718], ["Zr", 0.3261, 0.4926, 0.6725], ["Zr", 0.5591, 0.5048, 0.7394], ["O", 0.5529, 0.7222, 0.9086], ["O", 0.16, 0.3597, 0.7039], ["Zr", 0.5123, 0.3175, 0.9368], ["O", 0.8703, 0.8673, 0.6856], ["O", 0.0399, 0.9891, 0.8493], ["O", 0.1601, 0.3196, 0.9638], ["O", 0.0055, 0.4691, 0.8366], ["O", 0.5244, 0.4987, 0.9626], ["Zr", 0.0183, 0.6631, 0.9351], ["O", 0.4206, 0.9104, 0.9082], ["O", 0.1742, 0.0865, 0.6884], ["O", 0.3361, 0.3369, 0.7592], ["O", 0.8361, 0.1852, 0.637], ["O", 0.0589, 0.1588, 0.7487], ["O", 0.1513, 0.829, 0.6347], ["Zr", 0.8324, 0.2514, 0.8405], ["Al", 0.5577, 0.8604, 0.7514], ["O", 0.9167, 0.155, 0.8607], ["O", 0.0283, 0.3814, 0.7653], ["Al", 0.4745, 0.6377, 0.7909], ["O", 0.0833, 0.7738, 0.6896], ["O", 0.7625, 0.6504, 0.7585], ["O", 0.8928, 0.542, 0.7921], ["O", 0.847, 0.6675, 0.964], ["O", 0.5159, 0.9951, 0.9645], ["O", 0.3357, 0.0809, 0.7344], ["Zr", 0.22, 0.8572, 0.724], ["O", 0.058, 0.8764, 0.7419], ["Zr", 0.4866, 0.8273, 0.9387], ["Zr", 0.8412, 0.9551, 0.8248], ["Zr", 0.1134, 0.6455, 0.6602], ["O", 0.3725, 0.0432, 0.7948], ["Zr", 0.5543, 0.71, 0.863], ["O", 0.0153, 0.0121, 0.9654], ["O", 0.5094, 0.6964, 0.6835], ["O", 0.6408, 0.0742, 0.7576], ["O", 0.0126, 0.4832, 0.9099], ["O", 0.3088, 0.9854, 0.8497], ["O", 0.759, 0.9253, 0.7461], ["O", 0.6624, 0.327, 0.9633], ["O", 0.196, 0.3672, 0.6387], ["Zr", 0.6874, 0.6925, 0.6653], ["Zr", 0.9671, 0.0216, 0.8885], ["O", 0.6583, 0.0592, 0.8275], ["Zr", 0.5041, 0.8829, 0.673], ["Zr", 0.292, 0.9755, 0.8927], ["Zr", 0.0637, 0.4672, 0.721], ["O", 0.5964, 0.2544, 0.6876], ["O", 0.8382, 0.6865, 0.637], ["Zr", 0.5387, 0.1246, 0.7238], ["O", 0.3331, 0.6739, 0.9634], ["O", 0.9987, 0.0143, 0.6331], ["Zr", 0.0916, 0.5816, 0.7928], ["O", 0.7937, 0.5848, 0.849], ["O", 0.4148, 0.4047, 0.7022], ["O", 0.3215, 0.1852, 0.962], ["O", 0.1567, 0.8219, 0.963], ["O", 0.1812, 0.7781, 0.8103], ["O", 0.231, 0.1789, 0.8065], ["O", 0.9325, 0.8474, 0.8034], ["Zr", 0.1617, 0.3026, 0.7854], ["O", 0.6563, 0.8135, 0.9632], ["O", 0.85, 0.61, 0.9096], ["Zr", 0.5915, 0.3905, 0.866], ["Zr", 0.7079, 0.6797, 0.9311], ["O", 0.6551, 0.8404, 0.638], ["Zr", 0.7922, 0.278, 0.6703], ["Zr", 0.948, 0.5627, 0.872], ["O", 0.8571, 0.8658, 0.9158], ["Zr", 0.1616, 0.9616, 0.8166], ["O", 0.5728, 0.3068, 0.8253], ["O", 0.3824, 0.9871, 0.6838], ["O", 0.6484, 0.7508, 0.8154], ["O", 0.5086, 0.6631, 0.7512], ["O", 0.7617, 0.8811, 0.8646], ["O", 0.9478, 0.4814, 0.687], ["Al", 0.1447, 0.1426, 0.9429], ["O", 0.9253, 0.1562, 0.8005], ["O", 0.6536, 0.3047, 0.637], ["O", 0.8619, 0.2668, 0.7186], ["O", 0.5073, 0.5233, 0.6394], ["Zr", 0.9998, 0.3336, 0.939], ["O", 0.4697, 0.8126, 0.7871], ["O", 0.842, 0.1893, 0.9637], ["Zr", 0.0585, 0.9275, 0.6632], ["O", 0.2766, 0.5154, 0.7971], ["O", 0.4194, 0.7674, 0.8481], ["O", 0.0442, 0.1986, 0.9167]]}, "structure_after_r2scan": {"lattice_angstrom": [[9.228, 5.328, 0.0], [-9.228, 5.328, 0.0], [0.0, 0.0, 45.65]], "sites_fractional": [["Si", 0.9944, 0.4956, 0.5981], ["Si", 0.1637, 0.8341, 0.5985], ["Si", 0.9989, 0.0051, 0.5983], ["Si", 0.171, 0.3395, 0.6026], ["Si", 0.3305, 0.6692, 0.6012], ["Si", 0.3329, 0.1664, 0.6014], ["Si", 0.5003, 0.5035, 0.6024], ["Si", 0.665, 0.8369, 0.6017], ["Si", 0.5003, 0.0016, 0.5994], ["Si", 0.6641, 0.3292, 0.6012], ["Si", 0.8339, 0.6705, 0.6006], ["Si", 0.8337, 0.1694, 0.601], ["C", 0.1639, 0.6662, 0.5864], ["C", 0.3325, 0.0004, 0.5864], ["C", 0.1694, 0.172, 0.5873], ["C", 0.3353, 0.5046, 0.5877], ["C", 0.4981, 0.8338, 0.5872], ["C", 0.4995, 0.3355, 0.5882], ["C", 0.6661, 0.6694, 0.5878], ["C", 0.8301, 0.0016, 0.5867], ["C", 0.6669, 0.167, 0.5861], ["C", 0.8287, 0.5, 0.587], ["C", 0.9986, 0.8357, 0.5857], ["C", 0.002, 0.3327, 0.5867], ["Si", 0.1665, 0.6665, 0.545], ["Si", 0.3332, 0.0003, 0.5451], ["Si", 0.1678, 0.1685, 0.5456], ["Si", 0.3338, 0.5008, 0.5459], ["Si", 0.4997, 0.8331, 0.5455], ["Si", 0.4999, 0.334, 0.546], ["Si", 0.6663, 0.667, 0.5458], ["Si", 0.832, 0.0002, 0.5453], ["Si", 0.6669, 0.1667, 0.5451], ["Si", 0.8316, 0.4997, 0.5453], ["Si", 0.9994, 0.8334, 0.5448], ["Si", 0.0007, 0.3325, 0.5454], ["C", 0.1667, 0.5, 0.5315], ["C", 0.3333, 0.8333, 0.5315], ["C", 0.1667, 1.0, 0.5315], ["C", 0.3333, 0.3333, 0.5315], ["C", 0.5, 0.6667, 0.5315], ["C", 0.5, 0.1667, 0.5315], ["C", 0.6667, 0.5, 0.5315], ["C", 0.8333, 0.8333, 0.5315], ["C", 0.6667, 1.0, 0.5315], ["C", 0.8333, 0.3333, 0.5315], ["C", 0.0, 0.6667, 0.5315], ["C", 0.0, 0.1667, 0.5315], ["Si", 0.1667, 0.5, 0.49], ["Si", 0.3333, 0.8333, 0.49], ["Si", 0.1667, 1.0, 0.49], ["Si", 0.3333, 0.3333, 0.49], ["Si", 0.5, 0.6667, 0.49], ["Si", 0.5, 0.1667, 0.49], ["Si", 0.6667, 0.5, 0.49], ["Si", 0.8333, 0.8333, 0.49], ["Si", 0.6667, 1.0, 0.49], ["Si", 0.8333, 0.3333, 0.49], ["Si", 0.0, 0.6667, 0.49], ["Si", 0.0, 0.1667, 0.49], ["C", 0.1667, 0.6667, 0.4762], ["C", 0.3333, 0.0, 0.4762], ["C", 0.1667, 0.1667, 0.4762], ["C", 0.3333, 0.5, 0.4762], ["C", 0.5, 0.8333, 0.4762], ["C", 0.5, 0.3333, 0.4762], ["C", 0.6667, 0.6667, 0.4762], ["C", 0.8333, 0.0, 0.4762], ["C", 0.6667, 0.1667, 0.4762], ["C", 0.8333, 0.5, 0.4762], ["C", 0.0, 0.8333, 0.4762], ["C", 0.0, 0.3333, 0.4762], ["Si", 0.1667, 0.6667, 0.4348], ["Si", 0.3333, 0.0, 0.4348], ["Si", 0.1667, 0.1667, 0.4348], ["Si", 0.3333, 0.5, 0.4348], ["Si", 0.5, 0.8333, 0.4348], ["Si", 0.5, 0.3333, 0.4348], ["Si", 0.6667, 0.6667, 0.4348], ["Si", 0.8333, 0.0, 0.4348], ["Si", 0.6667, 0.1667, 0.4348], ["Si", 0.8333, 0.5, 0.4348], ["Si", 0.0, 0.8333, 0.4348], ["Si", 0.0, 0.3333, 0.4348], ["C", 1.0, 0.5, 0.4212], ["C", 0.1667, 0.8333, 0.4212], ["C", 0.0, 0.0, 0.4212], ["C", 0.1667, 0.3333, 0.4212], ["C", 0.3333, 0.6667, 0.4212], ["C", 0.3333, 0.1667, 0.4212], ["C", 0.5, 0.5, 0.4212], ["C", 0.6667, 0.8333, 0.4212], ["C", 0.5, 1.0, 0.4212], ["C", 0.6667, 0.3333, 0.4212], ["C", 0.8333, 0.6667, 0.4212], ["C", 0.8333, 0.1667, 0.4212], ["Si", 1.0, 0.5, 0.3797], ["Si", 0.1667, 0.8333, 0.3797], ["Si", 0.0, 0.0, 0.3797], ["Si", 0.1667, 0.3333, 0.3797], ["Si", 0.3333, 0.6667, 0.3797], ["Si", 0.3333, 0.1667, 0.3797], ["Si", 0.5, 0.5, 0.3797], ["Si", 0.6667, 0.8333, 0.3797], ["Si", 0.5, 1.0, 0.3797], ["Si", 0.6667, 0.3333, 0.3797], ["Si", 0.8333, 0.6667, 0.3797], ["Si", 0.8333, 0.1667, 0.3797], ["C", 0.1667, 0.6667, 0.3659], ["C", 0.3333, 0.0, 0.3659], ["C", 0.1667, 0.1667, 0.3659], ["C", 0.3333, 0.5, 0.3659], ["C", 0.5, 0.8333, 0.3659], ["C", 0.5, 0.3333, 0.3659], ["C", 0.6667, 0.6667, 0.3659], ["C", 0.8333, 0.0, 0.3659], ["C", 0.6667, 0.1667, 0.3659], ["C", 0.8333, 0.5, 0.3659], ["C", 0.0, 0.8333, 0.3659], ["C", 0.0, 0.3333, 0.3659], ["H", 0.1667, 0.6667, 0.3424], ["H", 0.3333, 0.0, 0.3424], ["H", 0.1667, 0.1667, 0.3424], ["H", 0.3333, 0.5, 0.3424], ["H", 0.5, 0.8333, 0.3424], ["H", 0.5, 0.3333, 0.3424], ["H", 0.6667, 0.6667, 0.3424], ["H", 0.8333, 0.0, 0.3424], ["H", 0.6667, 0.1667, 0.3424], ["H", 0.8333, 0.5, 0.3424], ["H", 0.0, 0.8333, 0.3424], ["H", 0.0, 0.3333, 0.3424], ["Si", 0.0017, 0.4996, 0.0018], ["Si", 0.1655, 0.8314, 0.9987], ["Si", 0.0, 0.9984, 0.0005], ["Si", 0.1674, 0.3307, 0.0004], ["Si", 0.3325, 0.6653, 0.9996], ["Si", 0.3299, 0.1665, 0.9997], ["Si", 0.5047, 0.4988, 0.9986], ["Si", 0.6662, 0.829, 0.9993], ["Si", 0.5031, 0.9983, 0.9996], ["Si", 0.6668, 0.3298, 0.9997], ["Si", 0.8368, 0.6663, 0.0003], ["Si", 0.8328, 0.1665, 0.9996], ["C", 0.1679, 0.6669, 0.0139], ["C", 0.3337, 0.9998, 0.0118], ["C", 0.1667, 0.1659, 0.0145], ["C", 0.3357, 0.4988, 0.0122], ["C", 0.5002, 0.8306, 0.0137], ["C", 0.4995, 0.3308, 0.0131], ["C", 0.6687, 0.6648, 0.0133], ["C", 0.8317, 0.9984, 0.0128], ["C", 0.6673, 0.1655, 0.0137], ["C", 0.833, 0.4976, 0.0136], ["C", 0.0012, 0.8324, 0.0139], ["C", 0.0014, 0.3321, 0.0139], ["Si", 0.1671, 0.6672, 0.0551], ["Si", 0.3331, 1.0, 0.0544], ["Si", 0.1669, 0.1667, 0.0554], ["Si", 0.334, 0.4999, 0.0546], ["Si", 0.5001, 0.8327, 0.0549], ["Si", 0.4997, 0.3327, 0.0548], ["Si", 0.6669, 0.6664, 0.0549], ["Si", 0.8325, 0.9995, 0.0547], ["Si", 0.6668, 0.1664, 0.055], ["Si", 0.8329, 0.4994, 0.0552], ["Si", 0.0002, 0.8331, 0.055], ["Si", 0.0002, 0.3329, 0.0553], ["C", 0.1667, 0.5, 0.0688], ["C", 0.3333, 0.8333, 0.0688], ["C", 0.1667, 1.0, 0.0688], ["C", 0.3333, 0.3333, 0.0688], ["C", 0.5, 0.6667, 0.0688], ["C", 0.5, 0.1667, 0.0688], ["C", 0.6667, 0.5, 0.0688], ["C", 0.8333, 0.8333, 0.0688], ["C", 0.6667, 1.0, 0.0688], ["C", 0.8333, 0.3333, 0.0688], ["C", 0.0, 0.6667, 0.0688], ["C", 0.0, 0.1667, 0.0688], ["Si", 0.1667, 0.5, 0.1103], ["Si", 0.3333, 0.8333, 0.1103], ["Si", 0.1667, 1.0, 0.1103], ["Si", 0.3333, 0.3333, 0.1103], ["Si", 0.5, 0.6667, 0.1103], ["Si", 0.5, 0.1667, 0.1103], ["Si", 0.6667, 0.5, 0.1103], ["Si", 0.8333, 0.8333, 0.1103], ["Si", 0.6667, 1.0, 0.1103], ["Si", 0.8333, 0.3333, 0.1103], ["Si", 0.0, 0.6667, 0.1103], ["Si", 0.0, 0.1667, 0.1103], ["C", 0.1667, 0.6667, 0.1241], ["C", 0.3333, 0.0, 0.1241], ["C", 0.1667, 0.1667, 0.1241], ["C", 0.3333, 0.5, 0.1241], ["C", 0.5, 0.8333, 0.1241], ["C", 0.5, 0.3333, 0.1241], ["C", 0.6667, 0.6667, 0.1241], ["C", 0.8333, 0.0, 0.1241], ["C", 0.6667, 0.1667, 0.1241], ["C", 0.8333, 0.5, 0.1241], ["C", 0.0, 0.8333, 0.1241], ["C", 0.0, 0.3333, 0.1241], ["Si", 0.1667, 0.6667, 0.1655], ["Si", 0.3333, 0.0, 0.1655], ["Si", 0.1667, 0.1667, 0.1655], ["Si", 0.3333, 0.5, 0.1655], ["Si", 0.5, 0.8333, 0.1655], ["Si", 0.5, 0.3333, 0.1655], ["Si", 0.6667, 0.6667, 0.1655], ["Si", 0.8333, 0.0, 0.1655], ["Si", 0.6667, 0.1667, 0.1655], ["Si", 0.8333, 0.5, 0.1655], ["Si", 0.0, 0.8333, 0.1655], ["Si", 0.0, 0.3333, 0.1655], ["C", 1.0, 0.5, 0.1791], ["C", 0.1667, 0.8333, 0.1791], ["C", 0.0, 0.0, 0.1791], ["C", 0.1667, 0.3333, 0.1791], ["C", 0.3333, 0.6667, 0.1791], ["C", 0.3333, 0.1667, 0.1791], ["C", 0.5, 0.5, 0.1791], ["C", 0.6667, 0.8333, 0.1791], ["C", 0.5, 1.0, 0.1791], ["C", 0.6667, 0.3333, 0.1791], ["C", 0.8333, 0.6667, 0.1791], ["C", 0.8333, 0.1667, 0.1791], ["Si", 1.0, 0.5, 0.2206], ["Si", 0.1667, 0.8333, 0.2206], ["Si", 0.0, 0.0, 0.2206], ["Si", 0.1667, 0.3333, 0.2206], ["Si", 0.3333, 0.6667, 0.2206], ["Si", 0.3333, 0.1667, 0.2206], ["Si", 0.5, 0.5, 0.2206], ["Si", 0.6667, 0.8333, 0.2206], ["Si", 0.5, 1.0, 0.2206], ["Si", 0.6667, 0.3333, 0.2206], ["Si", 0.8333, 0.6667, 0.2206], ["Si", 0.8333, 0.1667, 0.2206], ["C", 0.1667, 0.6667, 0.2344], ["C", 0.3333, 0.0, 0.2344], ["C", 0.1667, 0.1667, 0.2344], ["C", 0.3333, 0.5, 0.2344], ["C", 0.5, 0.8333, 0.2344], ["C", 0.5, 0.3333, 0.2344], ["C", 0.6667, 0.6667, 0.2344], ["C", 0.8333, 0.0, 0.2344], ["C", 0.6667, 0.1667, 0.2344], ["C", 0.8333, 0.5, 0.2344], ["C", 0.0, 0.8333, 0.2344], ["C", 0.0, 0.3333, 0.2344], ["H", 0.1667, 0.6667, 0.2579], ["H", 0.3333, 0.0, 0.2579], ["H", 0.1667, 0.1667, 0.2579], ["H", 0.3333, 0.5, 0.2579], ["H", 0.5, 0.8333, 0.2579], ["H", 0.5, 0.3333, 0.2579], ["H", 0.6667, 0.6667, 0.2579], ["H", 0.8333, 0.0, 0.2579], ["H", 0.6667, 0.1667, 0.2579], ["H", 0.8333, 0.5, 0.2579], ["H", 0.0, 0.8333, 0.2579], ["H", 0.0, 0.3333, 0.2579], ["O", 0.5799, 0.4722, 0.9091], ["O", 0.4404, 0.8714, 0.725], ["O", 0.666, 0.0493, 0.6873], ["O", 0.5418, 0.4911, 0.7908], ["O", 0.4647, 0.2007, 0.8976], ["Zr", 0.4476, 0.2476, 0.7889], ["O", 0.5015, 0.0062, 0.6358], ["O", 0.9802, 0.484, 0.6336], ["O", 0.5725, 0.3053, 0.7512], ["O", 0.1642, 0.0488, 0.9111], ["O", 0.2311, 0.6082, 0.6909], ["O", 0.3176, 0.6754, 0.6379], ["Zr", 0.7643, 0.6131, 0.8034], ["Zr", 0.8534, 0.1426, 0.754], ["O", 0.495, 0.4964, 0.8555], ["Al", 0.4725, 0.1405, 0.6571], ["Zr", 0.8549, 0.8036, 0.7304], ["O", 0.3402, 0.155, 0.6371], ["O", 0.0061, 0.4995, 0.9655], ["O", 0.1385, 0.6466, 0.7473], ["Zr", 0.2301, 0.2119, 0.7203], ["O", 0.1095, 0.7541, 0.894], ["O", 0.698, 0.6115, 0.7057], ["Zr", 0.4433, 0.9146, 0.82], ["O", 0.7693, 0.3361, 0.872], ["Zr", 0.324, 0.4844, 0.6722], ["Zr", 0.5566, 0.4935, 0.7392], ["O", 0.5506, 0.7158, 0.9088], ["O", 0.1584, 0.3504, 0.7036], ["Zr", 0.5079, 0.3105, 0.9372], ["O", 0.8654, 0.8581, 0.6859], ["O", 0.0394, 0.9824, 0.8496], ["O", 0.1579, 0.3155, 0.9637], ["O", 0.0022, 0.4587, 0.8368], ["O", 0.5229, 0.4945, 0.9626], ["Zr", 0.0135, 0.6574, 0.9356], ["O", 0.4138, 0.9004, 0.9082], ["O", 0.1706, 0.0724, 0.6889], ["O", 0.3333, 0.3267, 0.7589], ["O", 0.8351, 0.1811, 0.6367], ["O", 0.0558, 0.1492, 0.7485], ["O", 0.1488, 0.8235, 0.6348], ["Zr", 0.8297, 0.2422, 0.8408], ["Al", 0.554, 0.8497, 0.7514], ["O", 0.9112, 0.1421, 0.8606], ["O", 0.026, 0.3715, 0.7654], ["Al", 0.4717, 0.6269, 0.7909], ["O", 0.0812, 0.765, 0.6895], ["O", 0.7611, 0.6383, 0.7583], ["O", 0.888, 0.529, 0.7924], ["O", 0.8447, 0.6638, 0.9641], ["O", 0.5139, 0.9911, 0.9643], ["O", 0.3342, 0.0707, 0.7348], ["Zr", 0.2166, 0.8484, 0.7241], ["O", 0.054, 0.866, 0.7422], ["Zr", 0.4847, 0.8225, 0.939], ["Zr", 0.837, 0.946, 0.825], ["Zr", 0.1135, 0.6392, 0.6601], ["O", 0.3695, 0.0317, 0.7951], ["Zr", 0.5508, 0.7003, 0.8634], ["O", 0.0121, 0.0069, 0.9656], ["O", 0.5065, 0.6885, 0.6834], ["O", 0.6374, 0.0633, 0.7574], ["O", 0.0125, 0.48, 0.9098], ["O", 0.3055, 0.9727, 0.8498], ["O", 0.7552, 0.9149, 0.7462], ["O", 0.6587, 0.3227, 0.9635], ["O", 0.1941, 0.3635, 0.6384], ["Zr", 0.6837, 0.685, 0.6651], ["Zr", 0.964, 0.0119, 0.8888], ["O", 0.6588, 0.0465, 0.827], ["Zr", 0.5019, 0.8749, 0.6721], ["Zr", 0.2883, 0.9683, 0.8929], ["Zr", 0.0619, 0.4576, 0.7208], ["O", 0.5945, 0.2459, 0.6877], ["O", 0.8378, 0.6845, 0.637], ["Zr", 0.5359, 0.1135, 0.7235], ["O", 0.3317, 0.6694, 0.9634], ["O", 0.9994, 0.0112, 0.6335], ["Zr", 0.0876, 0.5707, 0.7927], ["O", 0.7901, 0.5728, 0.8488], ["O", 0.412, 0.3942, 0.7018], ["O", 0.318, 0.1813, 0.9622], ["O", 0.1539, 0.8175, 0.9629], ["O", 0.1761, 0.7669, 0.8102], ["O", 0.2292, 0.1686, 0.8062], ["O", 0.928, 0.8362, 0.8042], ["Zr", 0.1586, 0.2913, 0.7852], ["O", 0.6544, 0.8097, 0.9632], ["O", 0.8433, 0.5959, 0.9097], ["Zr", 0.5872, 0.3794, 0.8663], ["Zr", 0.7028, 0.6702, 0.9314], ["O", 0.6534, 0.8351, 0.638], ["Zr", 0.7896, 0.2704, 0.6701], ["Zr", 0.9463, 0.5554, 0.8723], ["O", 0.8554, 0.855, 0.9159], ["Zr", 0.1588, 0.9512, 0.8172], ["O", 0.5646, 0.2924, 0.8259], ["O", 0.3829, 0.9806, 0.6838], ["O", 0.6443, 0.7393, 0.8154], ["O", 0.5075, 0.6531, 0.7513], ["O", 0.7595, 0.8691, 0.8647], ["O", 0.9473, 0.4728, 0.6869], ["Al", 0.14, 0.1372, 0.9432], ["O", 0.924, 0.1465, 0.8004], ["O", 0.6532, 0.3008, 0.6371], ["O", 0.8608, 0.2577, 0.7188], ["O", 0.5058, 0.5179, 0.6392], ["Zr", 0.9975, 0.3287, 0.9389], ["O", 0.4659, 0.8014, 0.787], ["O", 0.8406, 0.1858, 0.9637], ["Zr", 0.0515, 0.917, 0.6631], ["O", 0.2741, 0.5047, 0.797], ["O", 0.4173, 0.759, 0.8483], ["O", 0.0365, 0.1884, 0.9171]]}, "definitions": "The barrier for holes is the channel's valence edge less the insulator's, and that for electrons is the insulator's conduction edge less the channel's. By our own rule, the glass's valence edge passes over one filled level for every 20 anions, which in oxides usually puts it 0.2 to 0.7 eV under the highest, and with nitrogen can put it further. Its conduction edge passes over up to as many empty levels that are spread over fewer than ten atoms.", "run_times": ["r²SCAN and HSE06 on the channel's crystal (8 atoms): 8 s on 16 vCPUs (Intel Xeon).", "melt, quench and vibrations of the glass with PET-MAD, 6 runs (103 atoms): 2,084 to 2,220 s each on 4 vCPUs (AMD EPYC).", "r²SCAN relaxation of the glass in the DFT code, 6 runs (103 atoms): 127 to 911 s each on 16 vCPUs (AMD EPYC, Intel Xeon).", "levels of the glass in the DFT code, once with HSE06 and twice with dielectric-dependent PBE0, 6 runs (103 atoms): 203 to 425 s each on 16 vCPUs (AMD EPYC, Intel Xeon).", "melt and quench of the insulator on the channel with PET-MAD, 10 runs (283 atoms): 1,356 to 1,946 s each on 16 vCPUs (AMD EPYC).", "r²SCAN relaxation of the stack in the DFT code, 10 runs (379 atoms): 182 to 670 s each on 16 vCPUs (AMD EPYC, Intel Xeon)."]}